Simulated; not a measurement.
{"formula": "Hf6Pt7Al16", "space_group": "Fm-3m", "property": "phonon spectrum", "method": {"name": "harmonic phonons by finite displacements in r²SCAN", "program": "The DFT code for the forces and phonopy 4.13 for the interpolation, with our own scripts for the force constants and sums", "known_error": "In our tests on crystals that r²SCAN makes metals without moments, the entropy at 298 K was typically 2% from the measured one and at worst 13% too low (13 crystals), the highest optical frequency at Γ, without any longitudinal shift, typically 4% and at worst 14% (14), and the zone's boundary wasn't tested."}, "notes": ["The force constants are from frozen waves at 3 distinct wavevectors, on a superlattice that is at least 17 Å across.", "The electrons are smeared by 0.15 eV, which weakens any anomaly that comes from the Fermi surface.", "The sums over the modes are given whether or not the crystal survives to each temperature, and leave out anharmonicity, thermal expansion and the electrons' part.", "The k-points can move a metal's low modes far: in our tests a denser mesh raised one by half in one metal, and made a large imaginary one real in another.", "An instability that the Fermi surface causes between the calculated wavevectors could be missed, as could a weak one to a uniform strain.", "The Debye temperature is that of a Debye spectrum with the same mean frequency, and can lie far from the usual one, which rests on the sound waves.", "The dispersion's lines are in the reciprocal axes of the conventional cell, and run from Γ up to the wave that doubles the primitive cell. A point with * is interpolated, which is least sure for the lowest branches, and can make a real mode imaginary.", "The values leave out spin–orbit coupling."], "structure": {"cell": {"a": 12.305}, "sites": [["Hf", "24e", 0.3182, 0, 0], ["Pt", "4a", 0, 0, 0], ["Pt", "24d", 0, 0.25, 0.25], ["Al", "32f", 0.1201, 0.1201, 0.1201], ["Al", "32f", 0.3348, 0.3348, 0.3348]], "relaxed_in": "r²SCAN", "starting_structure": "a calculated one from the Materials Project"}, "values": {"has_imaginary_modes": false, "highest_frequency_cm-1": 417, "optical_frequencies_at_gamma_cm-1": [66, 66, 66, 66, 66, 70, 70, 70, 99, 99, 99, 105, 105, 105, 111, 111, 111, 113, 113, 113, 118, 118, 122, 124, 124, 124, 127, 127, 127, 136, 137, 137, 137, 139, 139, 139, 204, 204, 208, 208, 208, 222, 227, 227, 227, 250, 250, 250, 253, 253, 253, 259, 259, 270, 275, 275, 275, 278, 278, 278, 286, 286, 286, 302, 302, 302, 319, 366, 366, 366, 373, 373, 373, 385, 385, 390, 400, 400, 400, 406, 406, 406, 413, 413], "frequencies_at_zone_boundary_cm-1": {"X": [52, 65, 65, 69, 74, 74, 74, 74, 82, 84, 89, 92, 96, 96, 100, 102, 103, 103, 103, 110, 111, 111, 113, 115, 115, 117, 117, 117, 117, 118, 128, 133, 136, 137, 137, 138, 138, 140, 142, 201, 213, 213, 213, 216, 226, 227, 227, 237, 239, 239, 255, 255, 261, 261, 261, 262, 262, 267, 270, 274, 274, 286, 286, 287, 287, 288, 299, 299, 324, 335, 344, 364, 367, 367, 369, 369, 369, 388, 393, 393, 399, 399, 401, 408, 408, 415, 415], "L": [56, 56, 57, 57, 61, 61, 72, 85, 86, 86, 90, 96, 97, 97, 97, 103, 108, 108, 109, 109, 110, 110, 113, 113, 113, 114, 117, 117, 127, 128, 129, 129, 133, 136, 136, 139, 140, 140, 143, 207, 207, 210, 214, 214, 222, 222, 239, 239, 241, 245, 254, 257, 257, 257, 258, 265, 265, 273, 275, 277, 280, 280, 281, 281, 286, 286, 299, 299, 309, 340, 355, 366, 366, 368, 368, 368, 373, 392, 392, 397, 397, 398, 408, 408, 411, 411, 414]}, "dispersion_cm-1": {"(ζ, 0, 0)": {"ζ = 0": [0, 0, 0, 66, 66, 66, 66, 66, 70, 70, 70, 99, 99, 99, 105, 105, 105, 111, 111, 111, 113, 113, 113, 118, 118, 122, 124, 124, 124, 127, 127, 127, 136, 137, 137, 137, 139, 139, 139, 204, 204, 208, 208, 208, 222, 227, 227, 227, 250, 250, 250, 253, 253, 253, 259, 259, 270, 275, 275, 275, 278, 278, 278, 285, 285, 285, 302, 302, 302, 319, 366, 366, 366, 373, 373, 373, 385, 385, 390, 400, 400, 400, 406, 406, 406, 413, 413], "ζ = 1/2*": [41, 41, 58, 59, 66, 68, 68, 75, 76, 76, 80, 99, 99, 101, 104, 106, 106, 106, 109, 109, 109, 111, 114, 114, 116, 118, 118, 118, 122, 126, 126, 136, 137, 137, 137, 138, 138, 138, 142, 202, 210, 210, 210, 211, 225, 228, 228, 236, 244, 244, 245, 254, 258, 258, 261, 264, 268, 273, 275, 275, 275, 279, 283, 283, 286, 286, 300, 300, 309, 329, 365, 367, 367, 369, 371, 371, 371, 387, 389, 399, 399, 402, 404, 407, 407, 413, 414], "ζ = 1": [52, 65, 65, 69, 74, 74, 74, 74, 82, 84, 89, 92, 96, 96, 100, 102, 103, 103, 103, 110, 111, 111, 113, 115, 115, 117, 117, 117, 117, 118, 128, 133, 136, 137, 137, 138, 138, 140, 142, 201, 213, 213, 213, 216, 226, 227, 227, 237, 239, 239, 255, 255, 261, 261, 261, 262, 262, 267, 270, 274, 274, 286, 286, 287, 287, 288, 299, 299, 324, 335, 344, 364, 367, 367, 369, 369, 369, 388, 393, 393, 399, 399, 401, 408, 408, 415, 415]}, "(ζ, ζ, 0)": {"ζ = 0": [0, 0, 0, 66, 66, 66, 66, 66, 70, 70, 70, 99, 99, 99, 105, 105, 105, 111, 111, 111, 113, 113, 113, 118, 118, 122, 124, 124, 124, 127, 127, 127, 136, 137, 137, 137, 139, 139, 139, 204, 204, 208, 208, 208, 222, 227, 227, 227, 250, 250, 250, 253, 253, 253, 259, 259, 270, 275, 275, 275, 278, 278, 278, 285, 285, 285, 302, 302, 302, 319, 366, 366, 366, 373, 373, 373, 385, 385, 390, 400, 400, 400, 406, 406, 406, 413, 413], "ζ = 1/2*": [46, 56, 60, 60, 69, 72, 73, 74, 79, 80, 88, 99, 99, 101, 102, 103, 104, 104, 108, 108, 111, 111, 112, 113, 115, 115, 116, 116, 124, 124, 129, 133, 135, 137, 138, 139, 139, 140, 141, 205, 207, 209, 214, 214, 222, 228, 233, 239, 242, 244, 250, 255, 256, 257, 264, 265, 266, 270, 273, 278, 278, 279, 282, 285, 286, 290, 296, 300, 313, 335, 358, 366, 367, 367, 369, 369, 372, 389, 393, 396, 397, 401, 403, 408, 410, 412, 416], "ζ = 1": [52, 65, 65, 69, 74, 74, 74, 74, 82, 84, 89, 92, 96, 96, 100, 102, 103, 103, 103, 110, 111, 111, 113, 115, 115, 117, 117, 117, 117, 118, 128, 133, 136, 137, 137, 138, 138, 140, 142, 201, 213, 213, 213, 216, 226, 227, 227, 237, 239, 239, 255, 255, 261, 261, 261, 262, 262, 267, 270, 274, 274, 286, 286, 287, 287, 288, 299, 299, 324, 335, 344, 364, 367, 367, 369, 369, 369, 388, 393, 393, 399, 399, 401, 408, 408, 415, 415]}, "(ζ, ζ, ζ)": {"ζ = 0": [0, 0, 0, 66, 66, 66, 66, 66, 70, 70, 70, 99, 99, 99, 105, 105, 105, 111, 111, 111, 113, 113, 113, 118, 118, 122, 124, 124, 124, 127, 127, 127, 136, 137, 137, 137, 139, 139, 139, 204, 204, 208, 208, 208, 222, 227, 227, 227, 250, 250, 250, 253, 253, 253, 259, 259, 270, 275, 275, 275, 278, 278, 278, 285, 285, 285, 302, 302, 302, 319, 366, 366, 366, 373, 373, 373, 385, 385, 390, 400, 400, 400, 406, 406, 406, 413, 413], "ζ = 1/4*": [32, 32, 58, 62, 62, 67, 67, 69, 78, 78, 78, 98, 100, 100, 104, 105, 105, 108, 110, 110, 112, 113, 113, 114, 114, 117, 121, 121, 122, 127, 130, 130, 137, 137, 137, 138, 138, 139, 142, 205, 205, 209, 211, 211, 224, 224, 233, 234, 244, 244, 251, 253, 256, 256, 262, 262, 268, 274, 277, 277, 278, 279, 281, 281, 285, 285, 301, 301, 305, 328, 366, 366, 367, 371, 371, 373, 373, 388, 388, 399, 399, 401, 407, 407, 410, 412, 412], "ζ = 1/2": [56, 56, 57, 57, 61, 61, 72, 85, 86, 86, 90, 96, 97, 97, 97, 103, 108, 108, 109, 109, 110, 110, 113, 113, 113, 114, 117, 117, 127, 128, 129, 129, 133, 136, 136, 139, 140, 140, 143, 207, 207, 210, 214, 214, 222, 222, 239, 239, 241, 245, 254, 257, 257, 257, 258, 265, 265, 273, 275, 277, 280, 280, 281, 281, 286, 286, 299, 299, 309, 340, 355, 366, 366, 368, 368, 368, 373, 392, 392, 397, 397, 398, 408, 408, 411, 411, 414]}}, "density_of_states": {"bin_width_cm-1": 25, "percent_of_modes": [0, 1, 7, 7, 18, 11, 0, 0, 7, 6, 10, 10, 2, 1, 8, 5, 6]}, "mean_frequency_cm-1": 215, "mean_frequency_by_element_cm-1": {"Hf": 116, "Pt": 111, "Al": 297}, "debye_temperature_of_the_mean_frequency_K": 412, "widest_gap_cm-1": 58, "branch_groups": [{"branches": 39, "range_cm-1": [0, 143], "kinetic_energy_percent": {"Pt": 51, "Hf": 44}}, {"branches": 48, "range_cm-1": [201, 417], "kinetic_energy_percent": {"Al": 96}}], "zero_point_energy_meV_per_atom": 40.0, "vibrational_free_energy_meV_per_atom": {"50 K": 40, "100 K": 36, "200 K": 20, "298 K": -5, "600 K": -126, "1000 K": -344}, "vibrational_entropy_J_per_K_mol_atoms": {"50 K": 2.9, "100 K": 9.3, "200 K": 20.9, "298 K": 29.4, "600 K": 45.9, "1000 K": 58.4}, "isochoric_heat_capacity_J_per_K_mol_atoms": {"50 K": 6.0, "100 K": 13.0, "200 K": 20.0, "298 K": 22.4, "600 K": 24.3, "1000 K": 24.7}, "isochoric_specific_heat_at_298_K_J_per_g_K": 0.227, "mean_on_site_force_constant_N_per_m": {"Hf": 163, "Pt": 170, "Al": 150}, "rms_displacement_along_one_axis_at_298_K_Å": {"Hf": 0.068, "Pt": 0.068, "Al": 0.072}, "rms_displacement_along_one_axis_at_0_K_Å": {"Hf": 0.031, "Pt": 0.03, "Al": 0.048}}, "ground_state": {"method": "r²SCAN", "program": "dft", "energy_above_hull_meV_per_atom": 0, "magnetic_order": "none"}, "notes_on_the_results": {"notes": ["The zone's boundary is listed only where a wave doubles the cell. The softest mode there has 77% of its kinetic energy on Hf and 19% on Pt, and moves the atoms mostly across the wavevector. Hf moves furthest."]}, "run_times": {"this_property": ["r²SCAN single point (29 atoms, 128 k-points): 48 s on 4 vCPUs (Intel Xeon).", "r²SCAN single point, 27 runs: from 52 s (29 atoms, 128 k-points) to 5.2 min (58 atoms, 64 k-points) on 16 vCPUs, summing to 76 min.", "phonopy, phonon spectrum and thermal properties from given force constants (29 atoms): 2 s on 4 vCPUs (AMD EPYC).", "phonopy, phonon density of states from given force constants (29 atoms): 2 s on 4 vCPUs (AMD EPYC).", "phonopy, phonon dispersion from given force constants (29 atoms): 2 s on 4 vCPUs (AMD EPYC).", "Together these used 20 vCPU-hours."]}}